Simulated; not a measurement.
{"compound": "C3H9B", "formula": "C3H9B", "g_per_mol": 55.9, "smiles": "CB(C)C", "crystal": "The start is a measured structure (at 95 K, 2003, Organometallics; COD 4061998). As it's used here, it's in C2/c and is made of molecules, with 4 C3H9B in a primitive cell.", "method": "Plane-wave PAW DFT in VASP 6.6.1, at 520 eV, without spin–orbit coupling. rev-vdW-DF2 relaxed the crystal, with its cell and in its starting symmetry unless a mode at Γ proved clearly unstable, and the free molecule. r²SCAN-D4, r²SCAN+rVV10 and, in all but the dearest crystals, PBE0-D4 are single points on those structures. The compound is taken to stay this crystal and to evaporate whole: melting, other crystal forms, the loss of a ligand and decomposition weren't calculated, so a value doesn't show that it can be sublimed. Each molecule is in a cube that keeps it over 9 Å from its images, with a dipole correction. The crystal's k-mesh is 3×3×2 for its energies, in a primitive cell of 6.2×6.2×13.7 Å. PBE0's exact exchange is cut off at 7 Å in both phases. No larger or smaller molecule was tried in the vapour. Every method shares rev-vdW-DF2's harmonic vibrations. The crystal has no thermal expansion or disorder, which overstates the entropy of sublimation and the pressure. The gas is ideal, with one conformer and any mirror image. Above its melting point the real pressure is the liquid's, which is lower. The vibrations come from finite differences, of 0.015 Å in the gas and 0.015 Å in the crystal, in a cell of 156 atoms at one k-point, with Phonopy and no dipole–dipole correction. Imaginary modes count as real, and none as under 8 cm⁻¹. By our own approximation, each group that can turn has a weak further spring, so that its entropy tends to a free rotor's and doesn't grow without limit.", "known_errors": ["In a check against measurements, rev-vdW-DF2 met our marks for enthalpies and temperatures, but missed our mark for changes between like compounds. They're mostly halides, carbonyls, cyclopentadienyls and β-diketonates, with no amide or alkoxide. Some vibrations, single points and gases' shapes were redone after its first scores.", "On 69 measured crystals the enthalpy's mean error was 13% in rev-vdW-DF2, 13% in r²SCAN-D4, 19% in r²SCAN+rVV10 and 11% in PBE0-D4, with biases of +8%, +3%, +17% and +3%. Part of that is the measurements', as two of one compound differ by 13% on average, in the 39 that have several. In rev-vdW-DF2 the change between 92 like pairs was off by 14 kJ/mol (81% of its mean size), with the right sign in 40 of the 53 changes of 10 kJ/mol or more.", "On 29, the kelvins at which a measured pressure is reached were off by 8%, 12%, 8% and 12%, in that order of methods, and the pressures by a mean 1.0, 1.6, 1.0 and 1.7 powers of ten. For the 16 metal-organics, hypothetical packings included, log10 of the calculated pressure over the measured one averaged +1.2, +1.9, +0.1 and +2.4, and 9 M(acac)3's entropies of sublimation were 12 to 20% too high, which r²SCAN+rVV10's high enthalpies offset.", "Hypothetical packings were off by 24% in 25 enthalpies and 15% in 6 temperatures, in rev-vdW-DF2. The worst temperature, ZrBr4's, was off by -44%.", "A second DFT program, our DFT code, repeated 44 early crystals' static energies on the same structures. It differed by a mean 1.5% in r²SCAN+rVV10, but was always lower in rev-vdW-DF2: by 4 to 7% for compounds with carbon, and by up to 18% for halides.", "In small crystals, 680 eV (six tested) or finer grids (five) moved the static energies by 0.6% at most. Another 3 Å on the least vacuum and the mesh's least repeat (eleven) moved them by up to 0.3%, or 2% in SbI3. A larger cell for the vibrations moved six crystals' entropies by up to 1.6%, and their lowest optical modes by up to 7%, but in 39 whose first cell had forces of over 0.04 eV/Å it moved the entropy by up to 6%, and in 17 of those a low mode by 10 to 58%. ", "For a random 30 early molecules of over 35 atoms, a longer search of the gas's shapes, from another seed, gained at most 0.6 kJ/mol (0.3% of the static energy). "], "spin": {"net_unpaired_electrons": "0", "about": "No other spin of the crystal's own molecule was calculated."}, "sublimation": [{"change": "C3H9B, crystal → C3H9B, gas", "static_energy_kJ_per_mol": {"rev-vdW-DF2": 37.2, "r²SCAN-D4": 32.5, "r²SCAN+rVV10": 36.5, "PBE0-D4": 31.2, "range": "6.0 kJ/mol, 17% of their mean size"}, "enthalpy_at_298_K_kJ_per_mol": {"rev-vdW-DF2": 31.9, "r²SCAN-D4": 27.3, "r²SCAN+rVV10": 31.2, "PBE0-D4": 25.9, "range": "6.0 kJ/mol, 21% of their mean size"}, "entropy_at_298_K_and_1_bar_J_per_mol_K": 154, "zero_point_change_kJ_per_mol": -2.8}], "vapour_pressure_over_the_crystal": {"°C": [-175, -125, -75, 25], "log10_Pa": {"r²SCAN-D4": [-2.3, 3.1, 5.8, 8.3], "r²SCAN+rVV10": [-4.4, 1.8, 4.7, 7.6], "PBE0-D4": [-1.6, 3.6, 6.1, 8.5]}, "K_at_which_it_is_133_Pa_(1_Torr)": {"rev-vdW-DF2": 156, "r²SCAN-D4": 135, "r²SCAN+rVV10": 153, "PBE0-D4": 129, "range": "27 K, 19% of their mean size"}}, "parts_of_the_first_static_energy_kJ_per_mol": {"parting_the_rigid_molecules_in_rev-vdW-DF2": 37.3, "their_relaxing_in_the_gas_in_rev-vdW-DF2": -0.1, "the_D4_term_of_r²SCAN-D4": 20.6, "the_D4_term_of_PBE0-D4": 35.6}, "in_rev-vdW-DF2": {"mean_bonds_Å": {"measured": {"B–C": 1.555}, "relaxed_crystal": {"B–C": 1.573}, "gas": {"B–C": 1.572}}, "crystal": {"density_g_per_cm3": 0.806, "short_contacts_between_molecules_Å": {"B···B": 3.65, "H···H": 2.29, "C···H": 2.91}, "lowest_optical_modes_at_Γ_cm-1": "7i 25 28 34 34 40 49 51 51 53 66 68", "space_group": "C2/c", "hall_symbol": "-C 2yc", "cell_Å_and_degrees": [6.27, 10.725, 13.729, 90.0, 92.91, 90.0], "fractional_sites": "C 0.8247 0.0790 0.3840; C 0.4333 0.1869 0.3914; C 0.2796 0.8286 0.3518; B 0.6794 0.1985 0.3759; H 0.7466 0.9942 0.4104; H 0.4731 0.5959 0.4290; H 0.8798 0.0584 0.3102; H 0.3395 0.2729 0.3797; H 0.4111 0.1546 0.4669; H 0.3612 0.1123 0.3449; H 0.4531 0.8287 0.3425; H 0.2438 0.8972 0.4089; H 0.1995 0.8666 0.2844"}, "gas": {"C3H9B": {"search": "The learned potential OrbMol-v2 relaxed 16 shaken starts, with any groups turned, and no other isomer tried. DFT relaxed the shape that it has in the crystal's start, and the potential's lowest. They ended within 0.3 kJ/mol.", "dipole_D": 0.04, "symmetry_within_0.3_Å_with_its_nearly_free_rotors_taken_as_round": {"symmetry_number": 6}, "lowest_modes_cm-1": "31 54 117 302 304 342 624 644 688 804 843 849", "structure_Å": "C -0.678 -1.233 0.708; C -0.675 0.656 -1.258; C 1.353 0.577 0.551; B -0.005 0.002 0.005; H -1.766 -1.103 0.834; H -0.235 -1.526 1.672; H -0.575 -2.100 0.026; H -1.700 0.323 -1.479; H -0.049 0.413 -2.140; H -0.662 1.758 -1.205; H 1.106 1.173 1.453; H 1.891 1.247 -0.136; H 2.041 -0.207 0.909"}}}, "doubts": ["Some of these results are doubtful; see the notes after them."], "notes_on_the_results": {"doubts": ["The relaxed volume is unusually far from the measured one."]}, "run_times": ["r²SCAN single point on a molecule, to choose its spin, in VASP (13 atoms): 32 s on 16 vCPUs (AMD EPYC).", "rev-vdW-DF2 relaxation of a crystal and its cell in VASP (52 atoms): 294 s on 16 vCPUs (Intel Xeon).", "rev-vdW-DF2 force constants of a crystal by finite differences in VASP (156 atoms): 3,048 s on 16 vCPUs (Intel Xeon).", "phonons and free energies from the force constants, in Phonopy (52 atoms): 3 s on 4 vCPUs (AMD EPYC).", "single points on a crystal, up to r²SCAN+rVV10, in VASP (52 atoms): 127 s on 16 vCPUs (AMD EPYC).", "single points on a crystal, up to PBE0, in VASP (52 atoms): 1,268 s on 16 vCPUs (AMD EPYC).", "rev-vdW-DF2 single point on a molecule in its crystal's shape, in VASP (13 atoms): 52 s on 16 vCPUs (AMD EPYC).", "a search of a molecule's shapes, with the learned potential OrbMol-v2 (13 atoms): 21 s on 8 vCPUs (AMD EPYC).", "rev-vdW-DF2 relaxation of a molecule in VASP, 2 runs (13 atoms): 180 to 268 s each on 16 vCPUs (AMD EPYC).", "rev-vdW-DF2 force constants of a molecule by finite differences in VASP (13 atoms): 1,364 s on 16 vCPUs (AMD EPYC).", "single points on a molecule, up to r²SCAN+rVV10, in VASP (13 atoms): 126 s on 16 vCPUs (AMD EPYC).", "single points on a molecule, up to PBE0, in VASP (13 atoms): 104 s on 16 vCPUs (AMD EPYC)."]}